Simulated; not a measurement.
{"material": "amorphous SiO₂/largely crystalline HfO₂ with an oxide layer of 50% Pr and 50% Zr", "family": "dipole layers between amorphous silica and largely crystalline hafnia", "design": {"dopant": "Zr", "codopant": "Pr", "share": 50}, "added_cations_1e14_per_cm2": {"Pr": 3.63, "Zr": 3.63}, "method": "Learned potentials made this structure. NEP89 quenched the two films, and PET-MAD relaxed them, and then, with every mass set to 25 u, melted the middle of the stack at 5000 K, held it at 3200 K for 4.5 ps, cooled it to 1400 K in 9 ps and then to 100 K, and relaxed it. r²SCAN in our DFT code at 500 eV (PAW, Γ point, dipole correction) then relaxed it for up to 12 steps, towards 0.12 eV/Å. Atoms tagged 0 stayed where the potentials put them, and those tagged 2 moved as one body. The undoped stacks' and crystalline oxides' values were calculated beforehand in our DFT code, with the same PAW files. A threshold shift is the vacuum step of a blank, which is the same stack with a layer of HfO₂, less this stack's. The learned potential is poor for open 4f shells, so it melted La in place of Pr, and only the DFT relaxation tells the two apart. There Pr is trivalent, with its 4f electrons held in the core, so their levels are left out of the gap.", "check_against_measurements": "This method missed its check: for six elements, differences between mean shifts were 0.32 V off, where 0.25 was allowed and predicting no change gives 0.44. That supports a large change's direction, and not its size. The other quantities are unchecked. No measured shift was compared for Pr. No measured shift was compared for Zr.", "limits": "There is no silicon channel, gate metal or fixed charge, and the layer was put at the interface by hand. The potentials have no explicit long-range electrostatics. PET-MAD's energies favour large dipoles more than r²SCAN's do, so it probably exaggerates differences between layers. The slab's free faces can set its gap. The melt's height is fixed by an assumed volume for each oxide, which the added thickness mostly repeats.", "note": "This is one small glass. Its step scatters from glass to glass by 0.6 to 1.2 V, depending on the layer, so only the mean of many is a prediction. A state's shares are as our DFT code divides it among the atoms, and another division would give other shares.", "caution": "Some of these results are doubtful; see the notes after them.", "zero_of_the_shifts": "The blank only adds HfO₂ to HfO₂, which should shift nothing, yet its vacuum step lies 0.26 ± 0.05 V from that of the stack with no layer, for an unknown cause. So the zero of these shifts is unsure by about that much, and those from the blank were mostly more negative than the measured ones.", "threshold_shift_of_all_cells_V": {"mean": -0.477, "standard_error": 0.066, "cells": 127, "mean_from_the_stack_with_no_layer": -0.214}, "r2SCAN": {"vacuum_step_hafnia_less_silica_eV": -1.546, "slab_gap_eV": 4.055, "highest_filled_state_shares": {"O": 0.94, "Si": 0.03, "Hf": 0.02, "Pr": 0.01, "Zr": 0.0}, "lowest_empty_state_shares": {"O": 0.36, "Si": 0.0, "Hf": 0.19, "Pr": 0.0, "Zr": 0.44}, "threshold_shift_V": -0.36, "largest_force_left_eV_per_angstrom": 0.101, "dopants": {"Pr": {"effective_coordination_number": 5.05, "oxygen_bond_angstrom": 2.412, "share_of_its_oxygens_on_Si": 0.58, "share_of_its_oxygens_on_Hf": 0.42}, "Zr": {"effective_coordination_number": 5.16, "oxygen_bond_angstrom": 2.064, "share_of_its_oxygens_on_Si": 0.24, "share_of_its_oxygens_on_Hf": 0.65}}, "Si_O_Si_bridges": 41, "oxygens_on_one_Si": 14, "O_O_bonds": 0}, "structure_from_the_learned_potentials": {"cell_angstrom": [10.5, 10.5, 30.0], "elements": "O O O O O Si O Si O O O O Si O Si O Si O Si O O O O Si O Si Si Si O Si O O O Si O Si Si O Si Si O O Si O O Si O Si O O O O O O O Si Si O O O O Si O O O O O O Si O O Si O Hf O O O O Hf Hf O O Hf O O Hf O O Hf O Hf O O O O O Hf O Hf O O O O O O O Hf O O O Hf Hf Hf O O Hf O Hf Hf O O O Hf Hf Hf O O O O O O Hf Hf Hf O O Hf O O O O O O Hf O Pr O O Pr Zr O O O O O O Zr Zr O O Pr O O Pr Zr O", "tags": "0001011101010110011000000001011011100000001011011100110001011111101111011222212112112211212122221211222212212112211212122211112221121112111112121111111111111111111111", "positions_angstrom": [[1.98, 3.914, 8.239], [7.871, 2.614, 8.357], [5.545, 5.747, 6.861], [5.502, 8.376, 10.849], [4.013, 0.08, 6.281], [3.336, 1.405, 11.7], [2.97, 8.968, 10.476], [8.609, 4.762, 12.143], [9.98, 6.447, 5.479], [5.628, 0.436, 14.372], [4.756, 4.007, 8.629], [7.266, 9.906, 9.82], [0.583, 4.335, 8.969], [8.968, 9.409, 11.762], [4.191, 9.076, 11.55], [0.914, 9.46, 9.219], [7.845, 2.907, 6.742], [1.757, 3.79, 12.268], [2.208, 10.247, 9.778], [8.814, 4.104, 6.221], [8.344, 1.584, 5.907], [6.611, 7.559, 8.538], [1.002, 4.284, 5.825], [5.262, 9.753, 6.897], [1.362, 9.98, 6.705], [8.335, 0.04, 6.429], [10.143, 5.045, 6.32], [6.533, 1.524, 13.512], [5.351, 8.254, 6.274], [6.746, 8.943, 17.273], [1.169, 8.394, 17.914], [2.798, 0.661, 8.533], [7.251, 4.726, 13.08], [8.079, 0.035, 11.09], [1.363, 3.8, 17.019], [9.176, 7.733, 6.118], [5.084, 4.227, 7.059], [10.095, 8.07, 7.414], [2.203, 3.553, 6.651], [0.196, 9.522, 7.77], [6.27, 3.27, 6.491], [4.989, 9.603, 8.484], [4.362, 4.028, 10.189], [9.394, 0.018, 7.684], [8.778, 1.373, 10.548], [1.919, 5.19, 11.415], [2.123, 1.965, 6.346], [0.724, 3.667, 13.54], [7.09, 0.497, 12.342], [3.236, 5.143, 10.494], [6.756, 10.362, 6.768], [8.835, 9.25, 5.5], [1.858, 6.508, 12.334], [3.06, 1.571, 13.278], [10.26, 2.956, 9.142], [2.582, 0.539, 6.933], [6.294, 7.138, 6.991], [4.448, 0.194, 11.593], [7.734, 7.048, 6.31], [4.144, 8.435, 13.02], [4.682, 5.22, 13.582], [5.708, 4.338, 12.719], [8.37, 3.97, 10.713], [8.974, 6.321, 12.058], [1.978, 0.793, 10.994], [10.331, 5.324, 7.922], [3.845, 2.596, 10.739], [0.702, 5.178, 10.328], [8.764, 2.745, 9.715], [5.609, 4.494, 11.101], [3.7, 4.014, 6.243], [6.118, 8.848, 9.419], [3.223, 5.045, 19.146], [1.86, 7.314, 22.993], [5.357, 0.631, 24.521], [0.109, 0.945, 22.694], [5.356, 3.438, 24.459], [5.026, 5.061, 17.199], [8.86, 2.064, 22.988], [3.393, 3.789, 17.177], [3.928, 2.564, 18.715], [1.857, 0.632, 24.516], [5.312, 6.104, 18.839], [5.912, 10.28, 17.736], [5.361, 8.692, 24.467], [5.36, 7.315, 22.997], [0.332, 10.5, 16.552], [2.386, 1.553, 16.653], [3.61, 9.98, 24.092], [2.116, 7.527, 20.697], [0.111, 9.982, 24.09], [7.637, 2.153, 14.446], [3.609, 0.946, 22.701], [8.86, 5.879, 24.518], [5.355, 5.878, 24.52], [7.113, 8.723, 22.515], [3.717, 3.594, 20.453], [0.109, 6.198, 22.698], [0.421, 5.492, 16.192], [0.645, 7.39, 15.104], [1.858, 5.878, 24.514], [3.609, 6.198, 22.698], [1.856, 3.439, 24.453], [7.109, 6.199, 22.705], [3.858, 7.61, 18.675], [3.603, 3.468, 22.503], [0.107, 4.728, 24.083], [5.347, 7.469, 20.84], [0.109, 8.719, 22.512], [2.35, 6.027, 16.826], [0.047, 3.498, 20.314], [3.605, 4.728, 24.084], [5.358, 2.064, 22.991], [8.826, 2.264, 20.741], [8.886, 8.698, 14.552], [7.111, 9.981, 24.096], [9.583, 6.753, 17.283], [1.858, 2.063, 22.985], [7.076, 8.752, 20.46], [1.862, 8.69, 24.462], [8.858, 3.44, 24.457], [0.104, 3.469, 22.5], [0.19, 2.215, 16.42], [1.964, 6.724, 18.77], [8.689, 1.22, 18.812], [8.196, 10.19, 19.897], [7.107, 3.472, 22.505], [7.109, 0.949, 22.707], [8.861, 8.691, 24.47], [10.468, 2.214, 18.752], [5.341, 2.278, 20.867], [7.107, 4.729, 24.089], [7.124, 3.688, 20.371], [3.745, 8.731, 20.394], [8.632, 7.443, 20.684], [8.864, 0.632, 24.518], [8.949, 6.198, 19.179], [1.876, 2.776, 20.826], [8.871, 4.72, 20.598], [0.387, 5.382, 19.279], [8.732, 1.688, 16.884], [3.618, 8.722, 22.511], [4.607, 2.736, 15.918], [8.86, 7.318, 22.998], [1.256, 4.911, 14.46], [10.353, 7.893, 12.725], [9.5, 4.058, 16.142], [8.306, 9.372, 17.292], [7.24, 3.394, 16.248], [5.154, 0.941, 19.167], [3.298, 9.725, 15.788], [5.419, 4.812, 20.438], [5.567, 2.711, 12.97], [7.278, 5.158, 18.728], [6.674, 7.818, 18.55], [3.288, 10.345, 19.138], [9.927, 8.651, 16.281], [3.762, 1.103, 15.051], [0.654, 2.358, 14.471], [9.75, 3.948, 12.946], [3.129, 6.716, 14.39], [6.224, 8.291, 15.908], [5.416, 10.036, 20.564], [6.747, 8.804, 13.773], [2.21, 10.086, 17.348], [6.944, 2.31, 18.806]]}, "structure_after_r2SCAN": {"cell_angstrom": [10.5, 10.5, 30.0], "elements": "O O O O O Si O Si O O O O Si O Si O Si O Si O O O O Si O Si Si Si O Si O O O Si O Si Si O Si Si O O Si O O Si O Si O O O O O O O Si Si O O O O Si O O O O O O Si O O Si O Hf O O O O Hf Hf O O Hf O O Hf O O Hf O Hf O O O O O Hf O Hf O O O O O O O Hf O O O Hf Hf Hf O O Hf O Hf Hf O O O Hf Hf Hf O O O O O O Hf Hf Hf O O Hf O O O O O O Hf O Pr O O Pr Zr O O O O O O Zr Zr O O Pr O O Pr Zr O", "tags": "0001011101010110011000000001011011100000001011011100110001011111101111011222212112112211212122221211222212212112211212122211112221121112111112121111111111111111111111", "positions_angstrom": [[1.98, 3.914, 8.239], [7.871, 2.614, 8.357], [5.545, 5.747, 6.861], [5.602, 8.406, 10.828], [4.013, 0.08, 6.281], [3.353, 1.359, 11.677], [3.02, 8.924, 10.415], [8.46, 4.79, 12.157], [9.98, 6.447, 5.479], [5.846, 0.131, 14.226], [4.756, 4.007, 8.629], [7.382, 9.872, 9.683], [0.583, 4.335, 8.969], [9.289, 9.328, 11.444], [4.237, 9.033, 11.493], [0.914, 9.46, 9.219], [7.845, 2.907, 6.742], [1.71, 3.706, 12.074], [2.225, 10.217, 9.762], [8.814, 4.104, 6.221], [8.344, 1.584, 5.907], [6.611, 7.559, 8.538], [1.002, 4.284, 5.825], [5.262, 9.753, 6.897], [1.362, 9.98, 6.705], [8.335, 0.04, 6.429], [10.143, 5.045, 6.32], [6.701, 1.244, 13.359], [5.351, 8.254, 6.274], [6.936, 8.711, 16.964], [1.388, 8.099, 17.652], [2.798, 0.661, 8.533], [7.214, 4.469, 13.19], [8.268, -0.08, 10.939], [1.639, 3.53, 16.762], [9.176, 7.733, 6.118], [5.084, 4.227, 7.059], [10.095, 8.07, 7.414], [2.203, 3.553, 6.651], [0.196, 9.522, 7.77], [6.27, 3.27, 6.491], [4.989, 9.603, 8.484], [4.397, 3.972, 10.189], [9.394, 0.018, 7.684], [8.798, 1.378, 10.543], [1.961, 5.151, 11.338], [2.123, 1.965, 6.346], [0.73, 3.645, 13.382], [7.24, 0.175, 12.214], [3.299, 5.119, 10.465], [6.756, 10.362, 6.768], [8.835, 9.25, 5.5], [1.911, 6.446, 12.279], [3.088, 1.521, 13.256], [10.26, 2.956, 9.142], [2.582, 0.539, 6.933], [6.294, 7.138, 6.991], [4.464, 0.147, 11.577], [7.734, 7.048, 6.31], [4.229, 8.317, 12.925], [4.616, 4.879, 13.616], [5.683, 4.058, 12.754], [8.37, 3.962, 10.736], [8.462, 6.402, 12.064], [1.996, 0.738, 10.993], [10.331, 5.324, 7.922], [3.849, 2.541, 10.7], [0.718, 5.252, 10.285], [8.763, 2.747, 9.716], [5.636, 4.364, 11.149], [3.7, 4.014, 6.243], [6.168, 8.87, 9.376], [3.531, 4.842, 18.884], [2.142, 7.038, 22.668], [5.64, 0.354, 24.196], [0.392, 0.668, 22.369], [5.639, 3.162, 24.134], [5.343, 4.828, 16.935], [9.143, 1.787, 22.663], [3.678, 3.635, 16.86], [4.165, 2.348, 18.386], [2.14, 0.355, 24.191], [5.596, 5.861, 18.589], [6.029, 10.008, 17.395], [5.643, 8.415, 24.142], [5.643, 7.039, 22.672], [0.482, 10.256, 16.38], [2.546, 1.247, 16.316], [3.893, 9.703, 23.767], [2.399, 7.279, 20.421], [0.394, 9.705, 23.765], [7.83, 1.948, 14.184], [3.891, 0.669, 22.376], [9.142, 5.602, 24.193], [5.637, 5.601, 24.195], [7.396, 8.447, 22.19], [3.993, 3.343, 20.136], [0.392, 5.921, 22.373], [0.644, 5.277, 16.102], [0.834, 7.199, 14.91], [2.14, 5.601, 24.189], [3.891, 5.922, 22.373], [2.138, 3.162, 24.128], [7.391, 5.922, 22.38], [4.141, 7.388, 18.396], [3.885, 3.191, 22.178], [0.389, 4.451, 23.758], [5.628, 7.204, 20.532], [0.391, 8.442, 22.187], [2.662, 5.773, 16.583], [0.303, 3.167, 19.96], [3.888, 4.452, 23.759], [5.64, 1.787, 22.666], [9.1, 1.968, 20.415], [9.051, 8.49, 14.294], [7.393, 9.705, 23.771], [9.701, 6.599, 17.009], [2.14, 1.786, 22.66], [7.374, 8.509, 20.143], [2.145, 8.413, 24.137], [9.14, 3.163, 24.132], [0.387, 3.193, 22.175], [0.403, 1.988, 16.135], [2.259, 6.501, 18.53], [8.938, 0.856, 18.411], [8.585, 9.875, 19.639], [7.39, 3.196, 22.18], [7.392, 0.672, 22.382], [9.143, 8.414, 24.145], [10.698, 1.879, 18.421], [5.593, 2.001, 20.544], [7.39, 4.452, 23.764], [7.416, 3.385, 20.044], [4.044, 8.505, 20.094], [8.885, 7.142, 20.386], [9.146, 0.356, 24.193], [9.199, 5.924, 18.875], [2.146, 2.511, 20.494], [9.183, 4.416, 20.259], [0.65, 5.126, 18.825], [8.951, 1.475, 16.538], [3.9, 8.445, 22.186], [4.869, 2.441, 15.726], [9.143, 7.041, 22.673], [1.45, 4.724, 14.36], [10.32, 7.619, 12.534], [9.712, 3.9, 16.077], [8.459, 9.285, 17.021], [7.451, 3.2, 16.003], [5.366, 0.712, 18.825], [3.464, 9.402, 15.578], [5.717, 4.525, 20.154], [5.654, 2.404, 12.849], [7.54, 4.878, 18.45], [6.934, 7.593, 18.248], [3.501, 10.118, 18.888], [10.078, 8.435, 16.016], [3.992, 0.82, 14.857], [0.531, 2.259, 14.161], [9.823, 4.339, 12.916], [3.19, 6.646, 14.298], [6.464, 7.986, 15.624], [5.716, 9.781, 20.202], [6.873, 8.473, 13.448], [2.379, 9.834, 17.119], [7.198, 1.99, 18.488]]}, "notes_on_the_results": {"known_limit": "Where our DFT code holds a lanthanide's 4f shell in the core, it uses pslibrary's PAW files with an added f projector. That projector was set by agreement with VASP, so a repeat in VASP isn't wholly independent. "}, "run_times": ["melt and quench of 2 cells with the learned potential PET-MAD, 64 runs (166 atoms): 2,256 to 5,454 s each on 4 vCPUs (AMD EPYC, Intel Xeon).", "r²SCAN relaxation in our DFT code, 128 runs (166 atoms): 138 to 1,035 s each on 16 vCPUs (AMD EPYC, Intel Xeon).", "HSE06 single point in our DFT code, 4 runs (166 atoms): 427 to 1,024 s each on 16 vCPUs (AMD EPYC, Intel Xeon)."]}